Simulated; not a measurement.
{"material": "amorphous SiO₂/largely crystalline HfO₂ with an oxide layer of 75% Te and 25% La", "family": "dipole layers between amorphous silica and largely crystalline hafnia", "design": {"dopant": "Te", "codopant": "La", "share": 25}, "added_cations_1e14_per_cm2": {"La": 1.81, "Te": 5.44}, "method": "Learned potentials made this structure. NEP89 quenched the two films, and PET-MAD relaxed them, and then, with every mass set to 25 u, melted the middle of the stack at 5000 K, held it at 3200 K for 4.5 ps, cooled it to 1400 K in 9 ps and then to 100 K, and relaxed it. r²SCAN at 500 eV (PAW, Γ point, dipole correction) then relaxed it for up to 12 steps, towards 0.12 eV/Å. Atoms tagged 0 stayed where the potentials put them, and those tagged 2 moved as one body. The undoped stacks' and crystalline oxides' values were calculated beforehand in the DFT code, with the same PAW files. A threshold shift is the vacuum step of a blank, which is the same stack with a layer of HfO₂, less this stack's.", "check_against_measurements": "This method missed its check: for six elements, differences between mean shifts were 0.32 V off, where 0.25 was allowed and predicting no change gives 0.44. That supports a large change's direction, and not its size. The other quantities are unchecked. No measured shift was compared for Te.", "limits": "There is no silicon channel, gate metal or fixed charge, and the layer was put at the interface by hand. The potentials have no explicit long-range electrostatics. PET-MAD's energies favour large dipoles more than r²SCAN's do, so it probably exaggerates differences between layers. The slab's free faces can set its gap. The melt's height is fixed by an assumed volume for each oxide, which the added thickness mostly repeats.", "note": "This is one small glass. Its step scatters from glass to glass by 0.6 to 1.2 V, depending on the layer, so only the mean of many is a prediction. A state's shares are as the DFT code divides it among the atoms, and another division would give other shares.", "zero_of_the_shifts": "The blank only adds HfO₂ to HfO₂, which should shift nothing, yet its vacuum step lies 0.26 ± 0.05 V from that of the stack with no layer, for an unknown cause. So the zero of these shifts is unsure by about that much, and those from the blank were mostly more negative than the measured ones.", "threshold_shift_of_all_cells_V": {"mean": -0.716, "standard_error": 0.081, "cells": 128, "mean_from_the_stack_with_no_layer": -0.451}, "r2SCAN": {"vacuum_step_hafnia_less_silica_eV": -0.038, "slab_gap_eV": 2.26, "highest_filled_state_shares": {"O": 0.92, "Si": 0.0, "Hf": 0.06, "La": 0.01, "Te": 0.01}, "lowest_empty_state_shares": {"O": 0.44, "Si": 0.02, "Hf": 0.0, "La": 0.0, "Te": 0.54}, "threshold_shift_V": -1.787, "largest_force_left_eV_per_angstrom": 0.105, "dopants": {"La": {"effective_coordination_number": 5.7, "oxygen_bond_angstrom": 2.419, "share_of_its_oxygens_on_Si": 0.0, "share_of_its_oxygens_on_Hf": 0.91}, "Te": {"effective_coordination_number": 3.05, "oxygen_bond_angstrom": 1.909, "share_of_its_oxygens_on_Si": 0.22, "share_of_its_oxygens_on_Hf": 0.61}}, "Si_O_Si_bridges": 45, "oxygens_on_one_Si": 6, "O_O_bonds": 0}, "structure_from_the_learned_potentials": {"cell_angstrom": [10.5, 10.5, 30.0], "elements": "O Si O O O O O O Si Si O O O Si O O O Si O O Si O O O Si Si O Si Si Si Si O O O O O O Si Si O Si O Si O O O O O Si Si O O O Si O O O Si O O Si O Si O O Si Si O O O O O Hf O O O Hf O O O O O O O O O Hf O Hf O O O O O O O Hf O O O O O Hf O Hf O O O Hf O Hf Hf Hf O O O Hf O Hf Hf O O O Hf Hf O Hf O Hf O O Hf O O O Hf O Hf Hf Hf O Hf O O O La O O Te O O La Te O O O O O Te Te O Te O Te O O O", "tags": "11000011000111110101000110110001100010001001010111000100100101010110100021211122221122221212212211122111121222221212111121122122212211111212211111111111111111111111111", "positions_angstrom": [[0.539, 1.252, 12.625], [0.782, 1.128, 9.278], [7.84, 9.416, 5.722], [8.157, 5.403, 7.512], [1.144, 0.239, 5.969], [3.814, 4.537, 5.71], [6.487, 8.834, 10.437], [6.506, 0.888, 9.852], [5.002, 1.686, 6.244], [2.759, 5.348, 6.672], [5.724, 2.92, 5.499], [4.93, 1.895, 12.597], [4.212, 9.929, 9.837], [4.569, 0.39, 13.194], [6.815, 4.604, 11.749], [5.832, 7.057, 12.297], [7.448, 3.324, 9.02], [10.077, 5.114, 11.416], [1.737, 1.59, 8.091], [3.28, 10.343, 12.318], [8.158, 5.497, 5.884], [0.932, 2.723, 5.771], [3.029, 6.828, 6.091], [9.355, 4.888, 9.956], [0.669, 8.025, 11.242], [9.995, 9.21, 8.775], [9.999, 8.523, 10.208], [1.035, 2.487, 11.693], [6.322, 9.556, 6.288], [4.019, 7.942, 6.706], [8.679, 4.283, 8.562], [5.308, 5.822, 10.042], [0.486, 6.455, 11.389], [1.177, 5.092, 6.571], [6.14, 9.698, 7.906], [0.122, 8.522, 5.726], [0.348, 2.334, 10.218], [4.744, 5.787, 8.568], [5.435, 4.437, 5.953], [9.903, 0.354, 8.824], [5.53, 5.587, 11.616], [5.652, 0.36, 5.628], [0.051, 3.935, 6.349], [4.34, 4.583, 12.154], [9.838, 3.474, 7.744], [4.98, 2.975, 10.163], [8.956, 8.503, 7.762], [1.691, 0.178, 10.22], [2.92, 9.83, 10.817], [6.134, 2.34, 9.19], [4.578, 7.365, 8.143], [5.369, 8.294, 5.874], [9.338, 4.465, 5.395], [6.493, 8.57, 12.049], [8.583, 6.984, 5.484], [2.973, 9.179, 6.616], [0.544, 3.982, 12.033], [1.333, 9.26, 6.573], [5.412, 1.902, 7.79], [2.663, 2.602, 11.548], [9.041, 8.372, 6.14], [5.689, 9.748, 12.827], [1.845, 1.586, 6.471], [8.027, 8.731, 12.563], [5.596, 4.886, 7.515], [4.221, 3.007, 11.618], [5.816, 9.951, 9.472], [3.397, 1.702, 6.062], [2.233, 8.336, 10.925], [3.217, 5.222, 8.255], [0.969, 8.95, 8.129], [6.674, 5.241, 5.254], [6.495, 7.752, 24.319], [0.213, 8.953, 12.52], [10.451, 6.014, 24.693], [9.4, 7.425, 18.945], [0.776, 2.058, 17.431], [4.615, 0.666, 19.013], [2.393, 9.51, 24.74], [5.198, 9.501, 24.689], [2.711, 4.254, 22.916], [10.492, 4.265, 22.729], [4.52, 9.522, 21.087], [7.336, 0.362, 19.613], [2.393, 6.004, 24.734], [7.967, 0.755, 22.928], [6.493, 0.753, 24.316], [7.639, 9.506, 24.746], [10.414, 4.268, 20.503], [10.498, 0.756, 22.732], [6.473, 2.691, 20.446], [10.443, 2.517, 24.683], [2.717, 0.755, 22.925], [1.235, 5.864, 20.886], [5.248, 7.746, 22.731], [7.97, 7.759, 22.935], [1.756, 8.786, 17.614], [8.378, 2.432, 12.563], [4.523, 7.205, 18.684], [5.241, 4.251, 22.723], [2.387, 2.509, 24.735], [1.31, 0.141, 18.315], [5.663, 0.864, 20.681], [9.577, 9.485, 20.953], [2.785, 1.416, 19.612], [10.5, 7.771, 22.74], [2.993, 1.837, 17.474], [7.964, 4.261, 22.923], [3.831, 6.004, 23.206], [7.634, 2.506, 24.734], [9.082, 6.009, 23.219], [1.244, 4.258, 24.312], [2.54, 6.094, 19.352], [5.246, 0.748, 22.728], [1.711, 8.04, 19.552], [5.196, 5.997, 24.685], [5.216, 7.706, 20.643], [6.981, 8.288, 19.829], [0.002, 7.642, 20.6], [7.806, 6.108, 19.341], [5.192, 2.504, 24.682], [5.787, 2.214, 16.819], [2.131, 6.661, 17.326], [1.249, 7.759, 24.323], [1.244, 0.758, 24.317], [3.924, 6.131, 21.029], [3.833, 9.505, 23.211], [7.639, 6.002, 24.744], [9.077, 2.51, 23.209], [1.84, 3.927, 16.449], [10.449, 9.517, 24.703], [3.828, 2.505, 23.205], [3.993, 2.337, 21.029], [6.456, 5.991, 20.835], [7.149, 7.205, 17.536], [4.611, 0.564, 16.869], [1.135, 2.646, 19.569], [6.489, 4.254, 24.311], [10.373, 0.786, 20.383], [9.086, 9.51, 23.223], [2.718, 7.757, 22.928], [5.27, 4.321, 20.438], [1.726, 0.286, 20.749], [0.557, 8.989, 16.002], [0.772, 1.297, 15.619], [4.27, 3.947, 16.953], [0.808, 5.064, 18.685], [9.862, 3.546, 16.918], [7.799, 3.988, 13.276], [3.646, 4.352, 19.148], [4.368, 0.492, 14.782], [7.702, 2.64, 18.306], [7.783, 9.359, 18.452], [9.201, 6.049, 21.105], [3.449, 9.364, 16.932], [5.188, 5.822, 16.045], [9.053, 5.334, 12.689], [9.477, 2.487, 21.112], [0.494, 5.185, 16.809], [5.345, 7.478, 16.884], [9.48, 10.363, 14.254], [9.273, 10.312, 12.374], [9.618, 1.304, 18.458], [0.932, 10.252, 14.625], [6.295, 4.664, 18.652], [8.858, 4.421, 19.249], [6.271, 9.799, 17.327]]}, "structure_after_r2SCAN": {"cell_angstrom": [10.5, 10.5, 30.0], "elements": "O Si O O O O O O Si Si O O O Si O O O Si O O Si O O O Si Si O Si Si Si Si O O O O O O Si Si O Si O Si O O O O O Si Si O O O Si O O O Si O O Si O Si O O Si Si O O O O O Hf O O O Hf O O O O O O O O O Hf O Hf O O O O O O O Hf O O O O O Hf O Hf O O O Hf O Hf Hf Hf O O O Hf O Hf Hf O O O Hf Hf O Hf O Hf O O Hf O O O Hf O Hf Hf Hf O Hf O O O La O O Te O O La Te O O O O O Te Te O Te O Te O O O", "tags": "11000011000111110101000110110001100010001001010111000100100101010110100021211122221122221212212211122111121222221212111121122122212211111212211111111111111111111111111", "positions_angstrom": [[0.543, 1.285, 12.57], [0.775, 1.141, 9.281], [7.84, 9.416, 5.722], [8.157, 5.403, 7.512], [1.144, 0.239, 5.969], [3.814, 4.537, 5.71], [6.528, 8.874, 10.432], [6.497, 0.918, 9.852], [5.002, 1.686, 6.244], [2.759, 5.348, 6.672], [5.724, 2.92, 5.499], [4.948, 1.976, 12.495], [4.222, 9.949, 9.817], [4.606, 0.495, 13.147], [6.793, 4.681, 11.85], [5.765, 7.132, 12.269], [7.448, 3.324, 9.02], [10.098, 5.162, 11.376], [1.737, 1.59, 8.091], [3.313, 10.408, 12.294], [8.158, 5.497, 5.884], [0.932, 2.723, 5.771], [3.029, 6.828, 6.091], [9.355, 4.912, 9.931], [0.714, 8.027, 11.223], [9.995, 9.21, 8.775], [10.016, 8.536, 10.213], [1.023, 2.529, 11.667], [6.322, 9.556, 6.288], [4.019, 7.942, 6.706], [8.679, 4.283, 8.562], [5.354, 5.834, 10.024], [0.576, 6.448, 11.274], [1.177, 5.092, 6.571], [6.14, 9.698, 7.906], [0.122, 8.522, 5.726], [0.345, 2.371, 10.186], [4.744, 5.787, 8.568], [5.435, 4.437, 5.953], [9.903, 0.354, 8.824], [5.514, 5.644, 11.617], [5.652, 0.36, 5.628], [0.051, 3.935, 6.349], [4.296, 4.651, 12.101], [9.838, 3.474, 7.744], [4.961, 3.046, 10.103], [8.956, 8.503, 7.762], [1.694, 0.196, 10.211], [2.938, 9.873, 10.813], [6.124, 2.362, 9.185], [4.578, 7.365, 8.143], [5.369, 8.294, 5.874], [9.338, 4.465, 5.395], [6.475, 8.612, 12.047], [8.583, 6.984, 5.484], [2.973, 9.179, 6.616], [0.511, 4.012, 12.031], [1.333, 9.26, 6.573], [5.412, 1.902, 7.79], [2.646, 2.67, 11.493], [9.041, 8.372, 6.14], [5.731, 9.85, 12.781], [1.845, 1.586, 6.471], [8.01, 8.687, 12.608], [5.596, 4.886, 7.515], [4.202, 3.08, 11.56], [5.826, 9.976, 9.472], [3.397, 1.702, 6.062], [2.27, 8.373, 10.922], [3.217, 5.222, 8.255], [0.969, 8.95, 8.129], [6.674, 5.241, 5.254], [6.668, 8.275, 24.21], [0.227, 8.898, 12.529], [10.624, 6.536, 24.583], [9.53, 7.955, 18.829], [0.769, 2.566, 17.244], [4.715, 1.414, 18.888], [2.566, 10.032, 24.63], [5.371, 10.024, 24.579], [2.885, 4.777, 22.806], [10.665, 4.788, 22.62], [4.705, 10.05, 20.928], [7.453, 0.888, 19.587], [2.567, 6.526, 24.624], [8.141, 1.278, 22.819], [6.667, 1.275, 24.206], [7.813, 10.028, 24.636], [10.454, 4.814, 20.366], [10.672, 1.279, 22.623], [6.642, 3.229, 20.333], [10.617, 3.039, 24.574], [2.891, 1.277, 22.815], [1.36, 6.337, 20.788], [5.422, 8.269, 22.621], [8.143, 8.282, 22.825], [1.857, 9.347, 17.668], [8.422, 2.608, 12.679], [4.64, 7.641, 18.555], [5.414, 4.774, 22.613], [2.561, 3.031, 24.625], [1.272, 0.675, 18.256], [5.749, 1.408, 20.582], [9.835, 10.035, 20.777], [2.985, 2.45, 19.414], [10.673, 8.293, 22.63], [3.041, 2.357, 17.239], [8.137, 4.783, 22.813], [4.005, 6.526, 23.096], [7.808, 3.028, 24.625], [9.255, 6.532, 23.109], [1.417, 4.78, 24.203], [2.635, 6.571, 19.264], [5.42, 1.271, 22.618], [1.888, 8.54, 19.546], [5.37, 6.52, 24.575], [5.344, 8.21, 20.521], [7.084, 8.803, 19.64], [0.119, 8.142, 20.496], [7.906, 6.67, 19.161], [5.366, 3.027, 24.572], [5.804, 2.777, 16.556], [2.237, 7.176, 17.253], [1.423, 8.282, 24.213], [1.418, 1.281, 24.208], [4.06, 6.625, 20.895], [4.006, 10.028, 23.102], [7.813, 6.525, 24.634], [9.251, 3.032, 23.1], [1.926, 4.481, 16.336], [10.623, 10.04, 24.594], [4.001, 3.028, 23.095], [4.22, 2.964, 20.972], [6.591, 6.513, 20.676], [7.224, 7.603, 17.354], [4.689, 1.097, 16.785], [1.104, 3.289, 19.228], [6.663, 4.776, 24.201], [10.61, 1.354, 20.198], [9.259, 10.032, 23.114], [2.892, 8.28, 22.818], [5.411, 4.819, 20.338], [2.005, 1.282, 20.589], [0.637, 9.4, 16.047], [0.682, 1.688, 15.439], [4.352, 4.529, 16.8], [0.821, 5.697, 18.579], [9.944, 4.116, 16.726], [7.876, 4.172, 13.346], [3.634, 4.675, 19.095], [4.421, 0.682, 14.714], [7.736, 3.176, 18.163], [7.918, 9.99, 18.381], [9.317, 6.568, 20.98], [3.542, 9.916, 17.009], [5.168, 6.426, 15.828], [9.072, 5.492, 12.611], [9.655, 3.009, 20.974], [0.606, 5.76, 16.696], [5.457, 7.992, 16.776], [9.507, 10.398, 14.234], [9.277, 10.195, 12.394], [9.622, 1.826, 18.271], [0.964, 10.573, 14.621], [6.274, 5.145, 18.496], [8.895, 4.959, 19.09], [6.424, 10.435, 17.267]]}, "run_times": ["melt and quench of 2 cells with the learned potential PET-MAD, 64 runs (167 atoms): 2,096 to 5,328 s each on 4 vCPUs (AMD EPYC, Intel Xeon).", "r²SCAN relaxation, 128 runs (167 atoms): 142 to 1,165 s each on 16 vCPUs (AMD EPYC, Intel Xeon).", "HSE06 single point, 4 runs (167 atoms): 651 to 1,505 s each on 16 vCPUs (AMD EPYC, Intel Xeon)."]}